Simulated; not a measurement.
{"formula": "Rb3AuGe4", "space_group": "Pmmn", "property": "refractive index and optical absorption", "method": {"name": "r²SCAN by independent particles, moved to HSE06's gap, without excitons, local fields, phonons or spin–orbit coupling", "program": "dft", "known_error": "In our tests on 54 crystals with direct gaps over 1.2 eV, it missed the refractive index measured below the gap by 3% on average, while Abbe numbers were about a quarter too high, and absorption near the edge was often only half the measured."}, "notes": ["If p, d or f levels of Au form a band edge, spin–orbit coupling mixes them, which can brighten a weak or forbidden transition, though not one that parity forbids, and can shrink the spread between polarisations.", "The onsets share the error of HSE06's gap. In our tests on 150 semiconductors to which it gave 1 to 4 eV, HSE06 missed the measured gap by 0.3 eV on average, and was up to about 1 eV too narrow in ionic ones.", "Coordinates of k are in the reciprocal axes of the conventional cell.", "The remaining notes are on the crystal's structure and ground state.", "In an intermetallic compound, boride, carbide or silicide of a transition metal, the gap in r²SCAN can be too wide as well as too narrow."], "caution": "Some of these results are doubtful; see the notes after them.", "values": {"refractive_index_at_long_wavelengths": 2.96, "electronic_permittivity": 9.0, "refractive_index_at_589_nm": 3.53, "refractive_index_at_589_nm_by_polarisation": {"along a": 3.39, "along b": 3.13, "along c": 4.08}, "birefringence_at_long_wavelengths": 0.996, "birefringence_at_589_nm": 0.949, "abbe_number": null, "onset_of_direct_absorption_at_1_per_μm_eV": 1.52, "onset_above_band_gap_eV": 0.21, "onset_of_direct_absorption_at_10_per_μm_eV": 1.64, "direct_absorption_at_589_nm_per_μm": 24, "efficiency_of_an_ideal_solar_cell_0.5_μm_thick_by_direct_absorption_percent": 26.5}, "structure": {"origin_choice": 2, "cell": {"a": 6.943, "b": 12.505, "c": 6.136}, "sites": [["Rb", "2a", 0.25, 0.25, 0.0705], ["Rb", "4e", 0.25, 0.0149, 0.6661], ["Au", "2b", 0.25, 0.75, 0.8096], ["Ge", "4e", 0.25, 0.6404, 0.1724], ["Ge", "4f", 0.5543, 0.25, 0.5576]], "relaxed_in": "r²SCAN", "starting_structure": "a measured one from the Crystallography Open Database"}, "ground_state": {"method": "r²SCAN", "program": "dft", "energy_above_hull_meV_per_atom": 0, "magnetic_order": "none"}, "notes_on_the_results": {"notes": ["Every transition is moved up by 0.25 eV, which makes the least direct gap 1.50 eV, as in HSE06. The band gap in HSE06 is 1.31 eV, and without phonons nothing is absorbed between the two.", "The transition across r²SCAN's least direct gap, at a point near k = (0, 0, 0.06), is forbidden or nearly so: its Kane energy 2|p|²/m is under 0.01 eV. The first transition at that point whose mean Kane energy is 1 eV or more lies 0.18 eV higher.", "Some polarisation reaches 1 per μm at 1.50 eV, and at 1.61 eV all of them do, a spread of 0.11 eV. By axis, it is first reached at 1.58 eV along a, 1.61 eV along b and 1.50 eV along c.", "Up to 8 eV, the mean ε₂, smoothed, has peaks of 8.1 at 2.1 eV and 14 at 3.3 eV.", "Light of 589 nm lies above the direct gap, so the index there is the real part of a complex one, which we haven't tested and which can change fast with the wavelength. The mean index doesn't rise from 656 nm to 486, where it is 3.48 and 3.16, so it has no Abbe number.", "The mean indices, the absorption, its onsets and the efficiency are from n and k averaged over the three principal polarisations, whose permittivities are the eigenvalues of the complex tensor. The electronic permittivity is the mean of those eigenvalues in the static limit, and so needn't be the mean index squared. At 589 nm the three polarisations have indices of 3.13, 3.39 and 4.08, and coefficients 4πk/λ of 3.8, 4.6 and 62 per μm. Where the polarisations differ much, a real film or powder can be far from their mean, depending on its grains' size and orientation.", "Sunlight (AM1.5G) offers 35.5 mA/cm² above the band gap of 1.31 eV, of which a film 500 nm thick on a mirror, with no reflection at its front, absorbs 28.4 by direct transitions. With only the radiative loss of a perfect absorber with that gap, a film's efficiency would be 26.5%.", "Spin–orbit coupling, which is left out, narrows the least direct gap by 0.06 eV, and may move the onsets by as much."]}, "run_times": {"this_property": ["HSE06 single point with band energies (16 atoms, 32 k-points, bands at 5 k-points): 44 s on 32 vCPUs (AMD EPYC).", "r²SCAN single point with independent-particle optics, 2 runs (16 atoms, 36 k-points): 37 s (1 k-point for the optics, 27 empty bands) and 13 min (92 empty bands) on 4 vCPUs (AMD EPYC).", "Together these used 76 vCPU-minutes."]}}